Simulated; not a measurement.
{"formula": "FeCu5", "space_group": "C2/m", "property": "orbital make-up of the electronic states", "method": {"name": "r²SCAN, with Löwdin's projections of the states", "program": "our DFT code", "known_error": "In our tests on 61 crystals, our DFT code and VASP agreed within 0.05 eV on a centre and 1 point on a share nine times in ten, but another choice of orbitals often changes a share by 10 to 60% of itself, and typically moves a centre by 0.1 eV, or by 0.3 for an early metal's d and 0.7 for a metal's p."}, "notes": ["Our DFT code projects the states on free atoms' orbitals, made orthogonal by Löwdin's method, and our own script averages over energy, so counts and shares are approximate.", "A shell's centre is the mean energy of the middle 80% of its filled states, over all its element's atoms, and its marks are the means around their 10% and 90% points. Its count includes its share of the bonds, so a formally empty shell has one too.", "Energies are from the Fermi level, and states are counted down to −12 eV. A shell may have gaps between its marks, so its centre is a mean and needn't be a level. Weight in a distant band can pull a mark far out, and the centre too.", "Densities of states are of both spins, and are converged to about 5%, except beside narrow peaks and in dips. Those at the Fermi level are averaged over about 0.1 eV, so beside a steep edge they take in its tail.", "The rest of the states lies in shells that aren't named, such as most elements' outer s, or in no orbital, as between the atoms. Most metals' empty p shells aren't projected on, so their neighbours' counts and shares take in part of that weight.", "The remaining notes are on the crystal's structure and ground state.", "r²SCAN puts the magnetic metals Cr, Fe and Co too low in energy beside many of their compounds, so one that has been made can seem unstable, most of all where that element is among its competing phases.", "r²SCAN can give a metal moments that are too large, or that the real one lacks, and can choose the wrong order."], "structure": {"cell": {"a": 11.142, "b": 2.511, "c": 5.109, "beta": 103.18}, "sites": [["Fe", "2a", 0, 0, 0], ["Cu", "2c", 0, 0, 0.5], ["Cu", "4i", 0.3321, 0, 0.1673], ["Cu", "4i", 0.3336, 0, 0.6644]], "relaxed_in": "r²SCAN", "starting_structure": "a calculated one from the Alexandria database"}, "values": {"filled_shells": {"Fe 3d": {"electrons_per_atom": 6.7, "centre_eV": -3.01, "lower_mark_eV": -5.1, "upper_mark_eV": -0.6}, "Cu 3d": {"electrons_per_atom": 9.8, "centre_eV": -3.11, "lower_mark_eV": -4.7, "upper_mark_eV": -1.8}}, "states_at_the_fermi_level_per_eV_per_atom": 0.48, "mean_states_per_eV_per_atom_in_ranges_from_the_fermi_level": {"−1.5 to 0 eV": 0.5, "−0.3 to 0 eV": 0.5, "0 to 0.3 eV": 0.45, "0 to 1.5 eV": 0.43}, "shares_at_the_fermi_level_percent": {"Fe 3d": 41, "Cu 3d": 22, "the rest": 37}, "states_at_the_fermi_level_per_eV_per_atom_of_its_element": {"Fe 3d": 1.18, "Cu 3d": 0.13}}, "ground_state": {"method": "r²SCAN", "program": "our DFT code", "energy_above_hull_meV_per_atom": 85, "magnetic_order": "antiferromagnetic"}, "notes_on_the_results": {"notes": ["Within 1.5 eV of the Fermi level the density of states, per eV and atom and averaged over about 0.1 eV, is highest (0.56) at −0.85 eV. Within 1.5 eV of the Fermi level it is lowest (0.38) at +1.40 eV."]}, "run_times": {"this_property": ["Our DFT code, r²SCAN single point with density of states (12 atoms, 784 k-points, 5,103-point k-mesh for the density of states, spin-polarised): 6.3 min on 16 vCPUs (Intel Xeon)."]}}